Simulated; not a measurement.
{"formula": "BaBPO5", "space_group": "P3_221", "property": "point defect", "of": {"defect": "F on O's site", "site": ["O", "6c", 0.1433, 0.5702, 0.7006]}, "method": {"name": "HSE06 supercell at one k-point, with the atoms held where r²SCAN left them after a search in PBEsol, and corrected for its size", "program": "VASP 6.6.1, with our DFT code for the band gap and the permittivities, and pydefect 0.10.1 for the correction"}, "notes": ["Charges from +1 to −3 were calculated, in a supercell of 72 atoms whose images lie 10.0 Å apart. There, at one mean-value k-point, away from Γ, VASP relaxed 20 defect structures with PBEsol, and then, with r²SCAN, the best at each charge that the defect held. A relaxation stops, often at its first step in the second functional, once it is predicted to gain under 4 meV more in the first or 8 meV in the second, and that gain is counted. One that runs out of steps may have up to 50 meV left. The size correction (after Kumagai and Oba) uses a static permittivity of 7.8. Of three sites it is on the one that is lowest at a charge of +1, by 0.09 and 0.48 eV in PBEsol. Its other charges were started only there, and on another site its levels may differ.", "A charge more negative than −1 would be unusual for this defect, and isn't counted. Its last electrons may be trapped on the host's atoms beside it.", "Only the nearest neighbours are listed, so longer bonds may be left out.", "The remaining notes are on the crystal's structure and ground state.", "The gap in r²SCAN is typically 20 to 30% too narrow, by our tests."], "caution": "Some of these results are doubtful; see the notes after them.", "structure": {"cell": {"a": 7.136, "c": 6.996}, "sites": [["Ba", "3a", 0.3939, 0, "2/3"], ["B", "3a", 0.9069, 0, "2/3"], ["P", "3b", 0.3891, 0, "1/6"], ["O", "3b", 0.9596, 0, "1/6"], ["O", "6c", 0.1391, 0.3216, 0.9633], ["O", "6c", 0.1433, 0.5702, 0.7006]], "relaxed_in": "r²SCAN", "starting_structure": "a measured one from the Crystallography Open Database"}, "values": {"host_band_gap_eV": 7.53, "stable_charges": [1, -1], "further_charges_may_be_stable": true, "transition_levels": [{"charges": "+1/-1", "above_valence_band_eV": 4.38, "below_conduction_band_eV": 3.15}]}, "ground_state": {"method": "r²SCAN", "program": "our DFT code", "energy_above_hull_meV_per_atom": 0, "magnetic_order": "none"}, "notes_on_the_results": {"notes": ["VASP then ran HSE06 on five of the defect's structures and on the perfect cell, with the atoms held. Those are the states that were stable in r²SCAN or might become so, and the hybrid hasn't tested any other charge. The valence-band top is the perfect cell's highest level, moved by r²SCAN's step from its k-point to the true top, and the gap of 7.5 eV is HSE06's by our DFT code.", "The study in r²SCAN has these doubts. At a charge of −3, but for the move of the conduction-band bottom to HSE06's, electrons are bound hardly more deeply than in the perfect crystal, if at all, and may lie on the host. So that charge isn't counted. Whether a charge more negative than −1 is stable isn't known, since that turns on an energy that this method can't give. The hybrid ran only on its structures, so a level beside a charge of −3 isn't settled here either.", "As the Fermi level rises through the gap, the defect's charge seems to go from +1 to −1, then −3. (+1/−1) lies 4.38 eV above the valence-band top and 3.15 eV below the conduction-band bottom. It takes more than one electron at once (negative U), and there the charge 0 lies 0.80 eV higher. (−1/−3) isn't settled, and came out 6.67 eV above the valence-band top and 0.87 eV below the conduction-band bottom. It takes more than one electron at once (negative U), and there the charge −2 lies 0.18 eV higher.", "Counting from the valence-band top, the study from r²SCAN's energies, in the same gap, has (+1/−1) at 4.29 eV; (−1/−3) at 6.55 eV. Not all of that study's levels are settled.", "At a charge of +1, it has 1 P at 1.58 Å, where O had 1 P at 1.50 Å. At a charge of −1, it has 2 Ba at 2.48 to 2.55 Å, 3 O at 2.52 to 2.90 Å and 2 P at 2.57 to 2.70 Å, where O had 1 P at 1.50 Å and 1 O at 2.48 Å, and lies 1.0 Å off the site, and one O atom has moved 0.8 Å away from the defect's site. At a charge of −3, it has 4 O at 2.41 to 2.73 Å, 2 P at 2.48 to 2.61 Å and 3 Ba at 2.56 to 2.88 Å, where O had 1 P at 1.50 Å, 1 O at 2.54 Å and 2 Ba at 2.68 to 2.82 Å, and lies 1.3 Å off the site, and one P atom has moved 0.8 Å off its site.", "HSE06 often makes so wide a gap too narrow, by a few tenths of an eV or, in the widest, by over 2 eV, so levels may lie further from one edge or both than is given, and one just inside the true gap may be missed."], "on_the_method": {"known_error": "Twenty donors' levels were 0.13 eV from measured ones on average, but the eight deeper than 0.1 eV were 0.3 off and the worst 1.2."}}, "run_times": {"this_property": ["Our DFT code, r²SCAN single point (24 atoms, 48 k-points): 18 s on 4 vCPUs (Intel Xeon Platinum 8375C).", "Our DFT code, HSE06 single point (24 atoms, 18 k-points): 37 s on 16 vCPUs (AMD EPYC).", "Our DFT code, r²SCAN single point with band energies (24 atoms, 80 k-points, bands at 4 k-points): 21 s on 4 vCPUs (Intel Xeon 6975P-C).", "Our DFT code, r²SCAN DFPT Γ-point phonons, permittivity and Born charges with their ground state (24 atoms, 48 k-points, further k-points of its own for the field's response): 55 s on 16 vCPUs (AMD EPYC).", "pydefect, finite-size charge corrections, 25 runs: 2 to 3 s each on 4 vCPUs, summing to 66 s.", "Its runs, timed or not, include those on the perfect crystal, and the semilocal search for the defect's structures."]}}